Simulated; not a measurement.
{"formula": "Na2CoAgH6", "space_group": "P-3m1", "property": "effective masses", "method": {"name": "r²SCAN without spin–orbit coupling or phonons, as the bare bands' conductivity masses, averaged over each edge's carriers at 300 K", "program": "The DFT code and BoltzTraP2 26.3.1"}, "notes": ["A carrier's mass is the harmonic mean over directions.", "The distance to the next band is the least at one k-point, among the states within 0.1 eV of the edge.", "The remaining notes are on the crystal's structure and ground state.", "The gap in r²SCAN is typically 20 to 30% too narrow, by our tests.", "r²SCAN puts the magnetic metals Cr, Fe and Co too low in energy beside many of their compounds, so this crystal's energy above the hull may be too high."], "caution": "Some of these results are doubtful; see the notes after them.", "values": {"electron_mass_mₑ": 0.61, "electron_masses_by_direction_mₑ": {"in the ab plane": 0.68, "along c": 0.5}, "electron_density_of_states_mass_mₑ": 1.3, "effective_density_of_conduction_states_at_300_K_per_cm3": 3.9e+19, "conduction_bottom_at": "L", "distance_to_the_next_conduction_band_eV": 1.33, "hole_mass_mₑ": 14, "hole_masses_by_direction_mₑ": {"in the ab plane": 27, "along c": 7.0}, "hole_density_of_states_mass_mₑ": 34, "effective_density_of_valence_states_at_300_K_per_cm3": 4.9e+21, "valence_top_at": "M", "distance_to_the_next_valence_band_eV": 0.0}, "structure": {"cell": {"a": 5.038, "c": 5.09}, "sites": [["Na", "2d", "1/3", "2/3", 0.1636], ["Co", "1a", 0, 0, 0], ["Ag", "1b", 0, 0, 0.5], ["H", "6i", 0.1463, 0.8537, 0.8293]], "relaxed_in": "r²SCAN", "starting_structure": "a calculated one from the Alexandria database"}, "ground_state": {"method": "r²SCAN", "program": "dft", "energy_above_hull_meV_per_atom": 32, "magnetic_order": "none"}, "notes_on_the_results": {"notes": ["HSE06 puts the valence top at A, so the holes' masses may differ from these."], "on_the_method": {"known_error": "We have no test on bands as narrow as its holes', whose masses depend strongly on the functional, and whose real carriers often hop as small polarons."}}, "run_times": {"this_property": ["r²SCAN single point with band energies (10 atoms, 5×5×5 k-mesh, bands at 62 k-points): 11 s on 4 vCPUs (Intel Xeon).", "r²SCAN single point with band energies, 4 runs (10 atoms, 5×5×5 k-mesh): from 4 s (bands at 282 k-points) to 7 s (bands at 320 k-points) on 16 vCPUs, summing to 21 s.", "BoltzTraP2, band interpolation and Boltzmann transport (10 atoms, 6 bands, 561 irreducible k-points): 8 s on 4 vCPUs (AMD EPYC).", "Together these used 6.9 vCPU-minutes."]}}